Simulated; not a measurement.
{"formula": "CoNi5Pt6", "space_group": "Cmmm", "property": "plasma frequency and Fermi velocity", "method": {"name": "r²SCAN", "program": "The DFT code and BoltzTraP2 26.3.1", "known_error": "In our tests on 28 metals, its plasma frequencies missed the measured ones by 13% in the median and were mostly too high, most of all in the magnets Fe and FeSn, at 1.7 and 2.6 times the measured."}, "notes": ["BoltzTraP2 interpolated the bands from 10830 irreducible k-points. The sums over the Fermi surface are at 300 K, without spin–orbit coupling. The plasma frequency is Drude's, unscreened. All electrons are taken to have one mean free path λ, which isn't calculated. Correlations that make electrons heavier are left out.", "These are the figures of the magnetic order that is given, and can change much with that order.", "The remaining notes are on the crystal's structure and ground state.", "r²SCAN can give a metal moments that are too large, or that the real one lacks, and can choose the wrong order."], "structure": {"cell": {"a": 3.841, "b": 11.526, "c": 7.145}, "sites": [["Co", "2a", 0, 0, 0], ["Ni", "2d", 0, 0, 0.5], ["Ni", "4i", 0, 0.3342, 0], ["Ni", "4j", 0, 0.3333, 0.5], ["Pt", "4l", 0, 0.5, 0.2505], ["Pt", "8n", 0, 0.1673, 0.2501]], "relaxed_in": "r²SCAN", "starting_structure": "a calculated one from the Alexandria database"}, "values": {"plasma_frequency_eV": 6.48, "rms_fermi_velocity_1e5_m_per_s": 4.97, "resistivity_times_mean_free_path_1e-16_ohm_m2": 7.12, "lowest_plasma_frequency_eV": 6.34, "highest_plasma_frequency_eV": 6.58, "resistivity_times_mean_free_path_along_best_axis_1e-16_ohm_m2": 7.03, "resistivity_times_mean_free_path_along_worst_axis_1e-16_ohm_m2": 7.21, "spin_polarisation_of_current_percent": 28}, "ground_state": {"method": "r²SCAN", "program": "dft", "energy_above_hull_meV_per_atom": 0, "magnetic_order": "ferromagnetic"}, "notes_on_the_results": {"notes": ["The plasma frequency is 6.58 eV along b, 6.53 along a and 6.34 along c, with a root mean square of 6.48.", "The resistivity times λ is 7.03 × 10⁻¹⁶ Ω m² along a, 7.13 along b and 7.21 along c, with a harmonic mean of 7.12.", "The mean plasma frequency is 5.19 eV for the majority spin and 3.88 eV for the minority spin, which add in squares. In these sums the two spins have 0.17 and 0.69 states per eV and atom, with root-mean-square velocities of 9.05 and 3.31 × 10⁵ m/s. With one relaxation time, the current's spin polarisation is 28%, in favour of the majority spin."]}, "run_times": {"this_property": ["r²SCAN single point with band energies, 60 runs (12 atoms, 540 k-points, spin-polarised): from 30 s (bands at 328 k-points) to 73 s (bands at 320 k-points) on 16 vCPUs (AMD EPYC), summing to 42 min.", "BoltzTraP2, band interpolation and Boltzmann transport, 4 runs (12 atoms): from 40 s (24 bands, 99 irreducible k-points) to 61 s (25 bands, 1,463 irreducible k-points) on 4 vCPUs (AMD EPYC), summing to 3.3 min.", "BoltzTraP2, band interpolation and Boltzmann transport, 2 runs (12 atoms, 25 bands): 96 s (4,113 irreducible k-points) and 7.2 min (10,830 irreducible k-points) on 32 vCPUs.", "Together these used 16 vCPU-hours."]}}